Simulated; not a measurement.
{"material": "amorphous Hf₈₃Al₁₇ oxynitride with 5% N", "nominal_atomic_percent": {"Al": 5.93, "Hf": 28.94, "N": 3.26, "O": 61.88}, "how_its_cells_were_made": "The learned potential PET-MAD-S 1.6 cooled 6 melts of about 100 atoms (starting temperature 4300 to 4500 K) at 95 to 99 K/ps, with its pressure corrected to DFT's, to 45% of their starting temperature, and then to 300 K in a few ps. VASP, in r²SCAN+rVV10 without spin, then relaxed each glass's atoms and volume at 0 K. Springs kept the hot anions from pairing. So fast a quench leaves more disorder than a real glass has, and the composition may really crystallise or unmix.", "cell": "Number 2 of 6. One cell's values scatter about the glass's.", "atoms_in_the_cell": {"Al": 6, "Hf": 28, "N": 2, "O": 62}, "structure": {"method": "A learned potential's quench, last relaxed in r²SCAN+rVV10 by our DFT code.", "cubic_cell_side_angstrom": 10.603, "positions_angstrom": {"Al": [[8.88, 3.78, 3.76], [0.42, 5.89, 4.28], [5.91, 0.14, 5.97], [0.08, 1.97, 8.8], [4.04, 2.18, 6.4], [0.29, 4.69, 8.86]], "Hf": [[0.21, 3.16, 1.07], [3.59, 4.48, 8.3], [1.23, 3.34, 5.67], [7.81, 0.06, 8.58], [2.2, 0.59, 0.96], [0.29, 9.56, 8.58], [3.23, 0.39, 8.55], [8.27, 6.84, 3.13], [1.93, 8.76, 5.67], [0.62, 6.67, 0.9], [6.11, 3.86, 5.01], [9.33, 9.82, 0.83], [5.77, 1.38, 0.76], [6.77, 8.06, 0.46], [8.7, 1.64, 6.0], [3.94, 0.82, 3.78], [3.18, 7.82, 9.3], [8.71, 5.51, 6.18], [0.28, 0.19, 3.62], [3.17, 4.18, 2.39], [8.91, 7.09, 9.01], [6.77, 3.0, 8.18], [8.69, 8.77, 5.93], [6.05, 4.95, 0.49], [3.55, 5.98, 4.98], [5.47, 7.63, 7.0], [3.93, 8.13, 1.9], [6.97, 10.09, 3.18]], "N": [[7.95, 8.92, 9.59], [10.13, 4.39, 5.0]], "O": [[5.84, 8.63, 2.24], [7.67, 5.11, 4.15], [2.8, 4.67, 6.44], [1.89, 4.69, 4.01], [7.62, 7.06, 7.06], [9.04, 10.58, 2.77], [1.41, 4.72, 1.31], [3.85, 7.92, 5.78], [7.63, 3.89, 6.59], [7.54, 8.3, 4.22], [5.26, 10.0, 4.5], [10.37, 6.47, 2.71], [7.77, 0.05, 5.09], [5.51, 4.15, 9.26], [1.18, 0.67, 7.93], [2.14, 9.79, 9.9], [8.88, 2.11, 8.01], [3.44, 6.67, 3.09], [0.94, 1.75, 2.36], [4.05, 0.9, 10.37], [9.48, 6.95, 4.97], [6.81, 6.26, 1.83], [5.18, 3.52, 6.86], [5.48, 5.93, 5.75], [2.23, 10.26, 4.33], [10.1, 3.38, 9.83], [10.45, 8.3, 10.21], [2.77, 2.15, 5.12], [4.55, 4.38, 3.87], [6.67, 9.37, 6.96], [6.77, 1.31, 7.04], [10.09, 5.82, 10.2], [4.79, 7.78, 0.07], [4.23, 0.42, 6.75], [6.73, 1.48, 9.56], [1.57, 6.94, 5.11], [3.47, 2.18, 2.12], [3.35, 2.43, 8.09], [9.24, 10.43, 7.14], [2.37, 7.51, 0.62], [3.48, 10.05, 2.13], [7.78, 2.6, 4.42], [5.26, 1.92, 5.02], [9.73, 5.49, 7.82], [4.16, 4.99, 0.92], [1.92, 8.62, 7.68], [4.41, 9.1, 8.43], [6.48, 3.18, 1.11], [1.33, 1.86, 10.3], [7.21, 10.4, 0.99], [7.2, 6.34, 9.9], [0.65, 9.92, 1.68], [9.93, 8.11, 7.54], [10.52, 1.66, 5.08], [10.56, 9.34, 5.06], [1.97, 5.37, 9.11], [4.32, 6.47, 8.24], [9.73, 0.39, 9.73], [5.74, 1.01, 2.69], [8.61, 8.09, 1.56], [0.71, 3.32, 7.63], [9.28, 3.68, 2.12]]}}, "density": {"method": "The volume that VASP's r²SCAN+rVV10 gave after the learned potential's quench.", "known_error": "It was 4% from the measured density (root mean square) in 45 oxide glasses and dense films.", "g_per_cm3": 8.61}, "thermal_conductivity": {"method": "Calculated by the harmonic theory of Allen and Feldman, in r²SCAN+rVV10 without spin, by our plane-wave PAW DFT code. That relaxed the cell's atoms again at its volume, to 0.003 eV/Å, and found its force constants by perturbation theory, at 500 eV and Γ. They were interpolated to 4×4×4 wavevectors, with the long-ranged forces of the Born charges. A mode's diffusivity sums its couplings to the others by the heat flux, and we gave that sum's delta function a Gaussian's standard deviation of 1.2 meV, which is four spacings of the lower half of the modes. The modes have Bose–Einstein statistics, and the structure is frozen at every temperature. Anharmonicity, the long free paths of sound waves, any electrons' heat and a film's interfaces are left out.", "known_error": "It usually reads low, and it failed its check on films. For about 55 bulk oxide glasses at room temperature, it gave a median 0.8 of the measured value, and 0.65 to 1.1 for eight in ten. About a quarter of those were measured as diffusivities, which we multiplied by our own heat capacities. For 19 oxide and nitride films the median was 0.8 too, but that range was 0.5 to 1.6, and it predicted the changes between one laboratory's films no better than assuming none. In–Zn and In–Ga–Zn oxides read 0.45 to 0.75, and no oxide of Hf or Zr could be checked. Other temperatures are nearly unchecked, and the cold values can be much lower still, as Si₃N₄'s was at 100 K.", "at_300_k_w_per_m_k": 0.827, "along_x_y_and_z_at_300_k_w_per_m_k": [0.794, 0.839, 0.848], "by_temperature_w_per_m_k": {"100 K": 0.39, "150 K": 0.545, "200 K": 0.668, "250 K": 0.76, "300 K": 0.827, "400 K": 0.912, "500 K": 0.96, "600 K": 0.988}}, "dielectric_response": {"method": "Perturbation theory in r²SCAN+rVV10 by our DFT code, on a shifted 2×2×2 mesh, with the ions' part from the harmonic modes at Γ. One soft mode can dominate that part in a cell.", "known_error": "These weren't themselves checked against measurements. In 356 oxide cells both constants were a median 2% above those of a method in VASP, whose static constant erred by about 25% against measured oxides. That one was 1.6 to 1.8 times too high for five of nine films with much La or Zr, and only 0.4 to 0.6 of the four highest measured constants, those of Nb₂O₅, SrTa₂O₆, LaLuO₃ and a bismuth borate.", "electronic_dielectric_constant": 4.22, "static_dielectric_constant": 17.8, "mean_born_charges_e": {"Al": 3.02, "Hf": 4.9, "N": -2.93, "O": -2.41}}, "run_times": ["r²SCAN+rVV10 relaxation, perturbation theory with a field and Allen–Feldman sums in our DFT code (98 atoms): 756 s on 16 vCPUs (AMD EPYC)."]}